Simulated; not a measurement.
{"material": "amorphous SiO₂/largely crystalline HfO₂ with an oxide layer of 50% Al and 50% Hg", "family": "dipole layers between amorphous silica and largely crystalline hafnia", "design": {"dopant": "Hg", "codopant": "Al", "share": 50}, "added_cations_1e14_per_cm2": {"Al": 3.63, "Hg": 3.63}, "method": "Learned potentials made this structure. NEP89 quenched the two films, and PET-MAD relaxed them, and then, with every mass set to 25 u, melted the middle of the stack at 5000 K, held it at 3200 K for 4.5 ps, cooled it to 1400 K in 9 ps and then to 100 K, and relaxed it. r²SCAN at 500 eV (PAW, Γ point, dipole correction) then relaxed it for up to 12 steps, towards 0.12 eV/Å. Atoms tagged 0 stayed where the potentials put them, and those tagged 2 moved as one body. The undoped stacks' and crystalline oxides' values were calculated beforehand in the DFT code, with the same PAW files. A threshold shift is the vacuum step of a blank, which is the same stack with a layer of HfO₂, less this stack's.", "check_against_measurements": "This method missed its check: for six elements, differences between mean shifts were 0.32 V off, where 0.25 was allowed and predicting no change gives 0.44. That supports a large change's direction, and not its size. The other quantities are unchecked. Measured with Al alone, in other stacks: +40 mV for each 10¹⁴/cm² (Suarez-Segovia et al., IEEE Electron Device Letters), and +0.12 V for 0.56 nm of its oxide (Zheng et al., IEEE Transactions on Electron Devices, 2022). No measured shift was compared for Hg.", "limits": "There is no silicon channel, gate metal or fixed charge, and the layer was put at the interface by hand. The potentials have no explicit long-range electrostatics. PET-MAD's energies favour large dipoles more than r²SCAN's do, so it probably exaggerates differences between layers. The slab's free faces can set its gap. The melt's height is fixed by an assumed volume for each oxide, which the added thickness mostly repeats.", "note": "This is one small glass. Its step scatters from glass to glass by 0.6 to 1.2 V, depending on the layer, so only the mean of many is a prediction. A state's shares are as the DFT code divides it among the atoms, and another division would give other shares.", "zero_of_the_shifts": "The blank only adds HfO₂ to HfO₂, which should shift nothing, yet its vacuum step lies 0.26 ± 0.05 V from that of the stack with no layer, for an unknown cause. So the zero of these shifts is unsure by about that much, and those from the blank were mostly more negative than the measured ones.", "threshold_shift_of_all_cells_V": {"mean": -0.323, "standard_error": 0.075, "cells": 103, "mean_from_the_stack_with_no_layer": -0.052}, "r2SCAN": {"vacuum_step_hafnia_less_silica_eV": -0.386, "slab_gap_eV": 2.039, "highest_filled_state_shares": {"O": 0.95, "Si": 0.0, "Hf": 0.05, "Hg": 0.0, "Al": 0.0}, "lowest_empty_state_shares": {"O": 0.49, "Si": 0.02, "Hf": 0.04, "Hg": 0.44, "Al": 0.01}, "threshold_shift_V": -1.199, "largest_force_left_eV_per_angstrom": 2.95, "dopants": {"Al": {"effective_coordination_number": 3.87, "oxygen_bond_angstrom": 1.766, "share_of_its_oxygens_on_Si": 0.47, "share_of_its_oxygens_on_Hf": 0.53}, "Hg": {"effective_coordination_number": 2.58, "oxygen_bond_angstrom": 2.131, "share_of_its_oxygens_on_Si": 0.44, "share_of_its_oxygens_on_Hf": 0.56}}, "Si_O_Si_bridges": 41, "oxygens_on_one_Si": 14, "O_O_bonds": 0}, "structure_from_the_learned_potentials": {"cell_angstrom": [10.5, 10.5, 29.0], "elements": "O O Si O O O O Si O O O Si O O O Si O Si Si O O O O O O O Si O Si Si O O O Si O O Si O Si O Si O O O O Si O O Si O Si O O O O Si O O Si O O Si Si O O Si Si O Si Si O O O Hf O Hf O Hf Hf Hf Hf Hf O O O O O Hf O O O O O O O Hf O Hf O Hf O Hf O O Hf O Hf O Hf O O O Hf O O O O Hf O O O O O Hf O Hf Hf O O O Hf O Hf O O O O Hf O Hf O O O O O O O O Hg O O Hg O Hg Al Al O O Al Al Hg O", "tags": "011101100111100111110100110110010101000001100110000011000111101100001101111222121222221211121211222122211122121111222122121211211211111122222121111111111111111111", "positions_angstrom": [[8.967, 6.445, 8.447], [10.497, 0.367, 13.614], [4.173, 5.085, 13.966], [5.098, 6.679, 10.059], [9.405, 0.626, 8.333], [7.847, 5.82, 12.527], [9.45, 4.623, 10.544], [9.169, 3.607, 6.578], [5.308, 5.463, 5.619], [10.193, 3.103, 16.231], [4.971, 10.047, 11.394], [7.639, 7.338, 12.212], [3.531, 7.88, 11.784], [7.286, 8.563, 8.21], [1.901, 3.538, 7.86], [4.235, 2.281, 14.686], [7.252, 0.131, 9.865], [2.007, 4.335, 9.289], [8.884, 10.36, 9.656], [2.776, 9.643, 10.017], [4.008, 9.13, 7.699], [3.59, 4.717, 9.415], [6.119, 5.39, 8.052], [0.86, 5.498, 9.12], [5.574, 1.584, 14.006], [5.517, 5.198, 14.874], [3.455, 10.267, 8.695], [9.959, 2.33, 11.818], [3.433, 9.472, 11.505], [6.698, 5.622, 6.5], [3.082, 10.198, 5.538], [9.592, 0.024, 11.077], [2.336, 0.606, 7.871], [9.547, 0.905, 12.425], [7.866, 4.524, 6.153], [3.748, 3.513, 13.766], [9.377, 0.523, 6.706], [7.292, 7.122, 6.144], [1.704, 3.716, 6.257], [3.676, 7.601, 5.404], [1.979, 0.696, 6.276], [2.527, 10.068, 12.667], [6.043, 7.68, 12.385], [3.804, 6.419, 7.584], [4.608, 0.813, 9.218], [9.024, 4.202, 16.377], [7.493, 3.303, 13.336], [8.884, 2.026, 6.254], [8.414, 7.812, 9.121], [9.402, 3.874, 8.163], [4.685, 5.792, 8.775], [0.396, 0.261, 6.128], [1.45, 3.647, 10.679], [7.467, 3.753, 16.805], [2.661, 4.949, 5.694], [9.754, 5.168, 9.068], [0.123, 4.007, 5.896], [10.351, 4.557, 12.913], [6.766, 1.961, 12.93], [4.459, 5.555, 12.43], [7.882, 7.568, 10.609], [7.172, 8.71, 6.576], [0.015, 3.81, 11.509], [6.118, 1.864, 11.409], [8.358, 9.813, 6.208], [4.127, 9.036, 6.083], [3.829, 6.07, 6.001], [2.122, 2.226, 5.7], [4.815, 6.908, 11.658], [5.767, 0.6, 10.43], [5.762, 9.239, 5.911], [9.552, 8.908, 9.252], [3.925, 6.994, 19.834], [9.288, 6.047, 19.374], [2.152, 4.407, 17.96], [3.884, 9.421, 22.061], [0.383, 5.54, 23.541], [2.131, 1.584, 23.165], [3.974, 8.454, 18.414], [7.38, 4.177, 22.071], [5.681, 5.87, 19.426], [2.133, 6.837, 23.169], [9.122, 5.587, 21.59], [7.384, 7.985, 23.596], [9.12, 0.336, 21.578], [0.382, 7.982, 23.592], [5.771, 2.313, 18.305], [0.382, 4.174, 22.067], [9.046, 7.508, 17.837], [7.154, 8.999, 15.974], [7.372, 1.665, 19.999], [5.635, 8.306, 21.781], [9.023, 10.015, 17.878], [2.131, 5.586, 21.586], [2.206, 9.514, 18.038], [1.835, 10.28, 14.547], [7.38, 2.732, 23.594], [7.382, 9.423, 22.062], [9.129, 3.06, 21.778], [0.222, 8.724, 17.809], [9.131, 8.307, 21.778], [0.381, 9.422, 22.063], [7.376, 0.29, 23.536], [0.591, 7.064, 19.241], [7.339, 8.569, 18.197], [0.298, 9.696, 19.815], [9.128, 1.586, 23.164], [5.63, 3.06, 21.78], [2.106, 0.523, 19.422], [5.633, 5.589, 21.588], [4.613, 2.923, 16.135], [7.443, 6.968, 19.65], [0.468, 3.151, 18.181], [2.858, 6.954, 17.545], [3.884, 0.287, 23.534], [2.134, 3.057, 21.775], [0.382, 2.73, 23.587], [9.142, 0.704, 19.529], [5.629, 0.337, 21.576], [3.882, 7.981, 23.592], [7.33, 4.435, 19.775], [2.132, 8.307, 21.777], [9.015, 2.389, 18.39], [5.634, 6.836, 23.174], [3.876, 9.7, 20.016], [3.831, 3.127, 18.249], [5.63, 1.583, 23.164], [3.132, 8.696, 15.241], [0.462, 9.866, 16.011], [0.374, 0.289, 23.534], [5.623, 0.684, 19.532], [0.388, 4.524, 19.911], [2.222, 5.825, 19.358], [0.725, 7.275, 16.081], [3.809, 1.678, 19.712], [0.462, 1.713, 19.71], [7.379, 5.54, 23.552], [9.131, 6.837, 23.173], [3.879, 2.729, 23.594], [3.882, 4.173, 22.068], [2.129, 0.334, 21.582], [3.889, 4.406, 19.938], [3.882, 5.539, 23.543], [5.686, 7.37, 17.931], [5.163, 4.796, 17.799], [2.138, 1.905, 17.845], [2.996, 5.934, 14.657], [8.559, 8.267, 13.185], [8.834, 10.127, 15.248], [5.502, 9.879, 17.998], [8.823, 5.159, 15.1], [5.229, 8.882, 15.34], [7.996, 0.836, 13.022], [9.885, 7.368, 14.531], [2.453, 7.054, 15.836], [8.628, 4.618, 13.434], [7.358, 9.666, 19.916], [3.066, 1.207, 14.94], [5.839, 4.252, 16.281], [7.378, 2.992, 18.708], [0.716, 7.384, 11.83], [9.557, 4.92, 17.756]]}, "structure_after_r2SCAN": {"cell_angstrom": [10.5, 10.5, 29.0], "elements": "O O Si O O O O Si O O O Si O O O Si O Si Si O O O O O O O Si O Si Si O O O Si O O Si O Si O Si O O O O Si O O Si O Si O O O O Si O O Si O O Si Si O O Si Si O Si Si O O O Hf O Hf O Hf Hf Hf Hf Hf O O O O O Hf O O O O O O O Hf O Hf O Hf O Hf O O Hf O Hf O Hf O O O Hf O O O O Hf O O O O O Hf O Hf Hf O O O Hf O Hf O O O O Hf O Hf O O O O O O O O Hg O O Hg O Hg Al Al O O Al Al Hg O", "tags": "011101100111100111110100110110010101000001100110000011000111101100001101111222121222221211121211222122211122121111222122121211211211111122222121111111111111111111", "positions_angstrom": [[8.967, 6.445, 8.447], [10.567, 0.425, 13.643], [4.656, 5.123, 13.892], [5.123, 6.752, 9.999], [9.405, 0.626, 8.333], [7.923, 5.944, 12.552], [9.415, 4.528, 10.515], [9.169, 3.607, 6.578], [5.308, 5.463, 5.619], [10.569, 3.274, 16.118], [4.932, 10.045, 11.399], [7.671, 7.448, 12.174], [3.509, 7.828, 11.745], [7.286, 8.563, 8.21], [1.901, 3.538, 7.86], [4.389, 2.378, 14.678], [7.259, 0.08, 9.922], [2.025, 4.351, 9.246], [8.896, 10.411, 9.683], [2.725, 9.677, 10.02], [4.008, 9.13, 7.699], [3.592, 4.742, 9.453], [6.119, 5.39, 8.052], [0.86, 5.498, 9.12], [5.672, 1.626, 13.981], [5.937, 5.217, 14.813], [3.455, 10.267, 8.695], [9.997, 2.505, 12.132], [3.392, 9.449, 11.485], [6.698, 5.622, 6.5], [3.082, 10.198, 5.538], [9.676, 0.327, 11.01], [2.336, 0.606, 7.871], [9.611, 0.961, 12.47], [7.866, 4.524, 6.153], [3.95, 3.656, 13.745], [9.377, 0.523, 6.706], [7.292, 7.122, 6.144], [1.704, 3.716, 6.257], [3.676, 7.601, 5.404], [1.979, 0.696, 6.276], [2.476, 9.98, 12.668], [6.075, 7.764, 12.354], [3.804, 6.419, 7.584], [4.608, 0.813, 9.218], [9.377, 4.329, 16.317], [7.484, 3.4, 13.192], [8.884, 2.026, 6.254], [8.414, 7.812, 9.121], [9.402, 3.874, 8.163], [4.685, 5.792, 8.775], [0.396, 0.261, 6.128], [1.468, 3.549, 10.594], [7.824, 3.816, 16.696], [2.661, 4.949, 5.694], [9.754, 5.168, 9.068], [0.123, 4.007, 5.896], [10.535, 4.817, 12.676], [6.816, 1.992, 12.869], [4.689, 5.563, 12.344], [7.848, 7.503, 10.573], [7.172, 8.71, 6.576], [0.059, 3.779, 11.391], [6.132, 1.866, 11.378], [8.358, 9.813, 6.208], [4.127, 9.036, 6.083], [3.829, 6.07, 6.001], [2.122, 2.226, 5.7], [4.882, 6.989, 11.583], [5.755, 0.575, 10.426], [5.762, 9.239, 5.911], [9.528, 8.92, 9.386], [4.202, 7.199, 19.736], [9.54, 6.195, 19.328], [2.462, 4.616, 17.924], [4.181, 9.63, 22.018], [0.68, 5.749, 23.498], [2.428, 1.794, 23.122], [4.266, 8.683, 18.377], [7.677, 4.386, 22.028], [5.958, 6.068, 19.367], [2.43, 7.046, 23.126], [9.419, 5.796, 21.547], [7.681, 8.194, 23.553], [9.417, 0.546, 21.535], [0.679, 8.192, 23.549], [6.082, 2.517, 18.216], [0.679, 4.383, 22.024], [9.374, 7.726, 17.781], [7.508, 9.16, 15.898], [7.611, 1.946, 20.001], [5.932, 8.516, 21.738], [9.294, 10.283, 17.842], [2.428, 5.795, 21.543], [2.507, 9.734, 18.027], [1.981, 10.358, 14.591], [7.676, 2.941, 23.551], [7.678, 9.632, 22.018], [9.426, 3.27, 21.735], [0.528, 8.938, 17.966], [9.428, 8.516, 21.734], [0.678, 9.631, 22.02], [7.673, 0.499, 23.493], [0.87, 7.261, 19.234], [7.624, 8.752, 18.148], [0.548, 9.917, 19.762], [9.425, 1.796, 23.121], [5.927, 3.27, 21.737], [2.449, 0.758, 19.407], [5.93, 5.798, 21.545], [4.87, 3.049, 16.066], [7.724, 7.196, 19.589], [0.788, 3.336, 18.144], [3.038, 7.212, 17.478], [4.18, 0.496, 23.491], [2.43, 3.267, 21.732], [0.679, 2.939, 23.544], [9.391, 0.966, 19.534], [5.926, 0.547, 21.533], [4.179, 8.191, 23.549], [7.671, 4.682, 19.653], [2.429, 8.516, 21.734], [9.343, 2.623, 18.4], [5.93, 7.045, 23.131], [4.205, 9.934, 19.955], [4.127, 3.336, 18.242], [5.927, 1.792, 23.121], [3.439, 8.892, 15.187], [0.741, 9.866, 16.034], [0.671, 0.499, 23.491], [5.925, 0.894, 19.503], [0.667, 4.717, 19.843], [2.489, 6.007, 19.353], [0.988, 7.199, 15.553], [4.136, 1.915, 19.706], [0.762, 1.9, 19.676], [7.676, 5.749, 23.509], [9.428, 7.047, 23.13], [4.176, 2.939, 23.551], [4.179, 4.383, 22.025], [2.426, 0.544, 21.538], [4.206, 4.635, 19.879], [4.179, 5.749, 23.5], [5.963, 7.57, 17.861], [5.46, 5.005, 17.701], [2.462, 2.106, 17.82], [3.46, 6.138, 14.564], [8.558, 8.466, 13.057], [9.114, 10.661, 15.551], [5.812, 10.088, 17.93], [9.135, 5.244, 14.992], [5.556, 9.105, 15.361], [8.063, 0.926, 13.021], [9.89, 7.788, 14.469], [2.745, 7.346, 15.785], [8.598, 4.712, 13.453], [7.671, 9.925, 19.843], [3.15, 1.386, 14.837], [6.178, 4.285, 16.305], [7.696, 3.163, 18.694], [1.711, 5.587, 13.724], [9.87, 5.122, 17.65]]}, "run_times": ["melt and quench of 2 cells with the learned potential PET-MAD, 64 runs (162 atoms): 2,296 to 6,358 s each on 4 vCPUs (AMD EPYC, Intel Xeon).", "r²SCAN relaxation, 126 runs (162 atoms): 115 to 1,462 s each on 16 vCPUs (AMD EPYC, Intel Xeon).", "HSE06 single point, 4 runs (162 atoms): 617 to 666 s each on 16 vCPUs (AMD EPYC)."]}